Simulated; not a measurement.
{"formula": "Mn3GaN", "space_group": "Pm-3m", "property": "relaxed structure and formation energy", "method": {"name": "r²SCAN", "program": "dft", "known_error": "On magnetic metals in our tests, it missed measured formation enthalpies by 0.08 eV per atom and volumes by 2% on average."}, "notes": ["A learned potential took the relaxation's first steps, and DFT finished it. No distortion of lower symmetry was looked for, except any that an order of spins or orbitals brings, so the crystal may be unstable against one.", "The hull is built from a list of measured and predicted phases of these elements, in the same method. Most of those were relaxed by a learned potential and then loosely by DFT, which in a few left the potential's cell as it was.", "In our tests the cohesive energies of 22 transition metals missed by 0.4 eV per atom on average, and a compound carries its elements' errors in proportion.", "The states at the Fermi level are averaged over about 0.1 eV.", "r²SCAN can give a metal moments that are too large, or that the real one lacks, and can choose the wrong order.", "r²SCAN's large moments on Mn made several metals' volumes over 5% too large in our tests."], "caution": "Some of these results are doubtful; see the notes after them.", "values": {"formation_energy_eV_per_atom": -0.411, "energy_above_hull_meV_per_atom": 0, "cohesive_energy_eV_per_atom": 3.87, "band_gap_eV": 0.0, "states_at_fermi_level_per_eV_per_atom": 0.52, "unenhanced_sommerfeld_coefficient_mJ_per_K2_per_mol_of_atoms": 1.23, "density_g_per_cm3": 6.48, "volume_Å3_per_atom": 12.74, "magnetic_order": "ferrimagnetic", "kind_of_order_is_decided_in_this_method": true, "net_moment_μB_per_formula_unit": 3.48, "dimensions_of_bonding": 3, "is_polar": false, "nearest_neighbours_Å": {"Mn–N": 2.0, "Mn–Ga": 2.82}, "neighbours": {"Mn": "2 N at 2.00 Å (180° apart), 8 Mn at 2.82 Å and 4 Ga at 2.82 Å", "Ga": "12 Mn at 2.82 Å [cuboctahedron]", "N": "6 Mn at 2.00 Å [NMn₆ octahedron]"}, "shortest_distances_of_other_pairs_Å": {"Ga–Ga": 3.99}, "lowest_mixture_of_other_formulas": [{"formula": "Mn3N2", "space_group": "I4/mmm", "share_of_atoms": 0.5, "formation_energy_eV_per_atom": -0.585, "structure_is_from": "the Materials Project"}, {"formula": "MnGa", "space_group": "P4/mmm", "share_of_atoms": 0.3, "formation_energy_eV_per_atom": -0.236, "structure_is_from": "the Materials Project"}, {"formula": "Mn3Ga", "space_group": "P6_3/mmc", "share_of_atoms": 0.2, "formation_energy_eV_per_atom": -0.153, "structure_is_from": "the Materials Project"}], "energy_above_that_mixture_meV_per_atom": -17}, "measured": ["Measured at an unlisted temperature: a = 3.898 Å (Bertaut et al., Solid State Communications, 1968; COD 1009074). The relaxed volume is 7.5% larger.", "The measured magnetic order is antiferromagnetic, in a triangular Γ5g pattern, down to 1.5 K, by neutron diffraction, on a film (Nan et al., Nature Communications, 2020).", "The measured Néel temperature is about 290 K, on a polycrystal (quoted by Nan et al., Nature Communications, 2020).", "A real order can be non-collinear, or repeat over a longer distance than any of the few arrangements that are calculated.", "Measured: volume 11.85 Å³/atom (diffraction)."], "structure": {"cell": {"a": 3.993}, "sites": [["Mn", "3c", 0, 0.5, 0.5], ["Ga", "1a", 0, 0, 0], ["N", "1b", 0.5, 0.5, 0.5]], "relaxed_in": "r²SCAN", "before_relaxation": {"source": "a measured one from the Crystallography Open Database", "space_group": "Pm-3m", "cell": {"a": 3.898}, "sites": [["Mn", "3c", 0, 0.5, 0.5], ["Ga", "1a", 0, 0, 0], ["N", "1b", 0.5, 0.5, 0.5]]}}, "notes_on_the_results": {"notes": ["Its volume ends 8% larger than in the measured structure from which it began, which is beyond the usual error.", "The formation energy is relative to antiferromagnetic δ-Mn (lower in r²SCAN than its usual form), α-Ga and N₂ molecules.", "Another structure of this formula, one built by analogy with a form of V₃GaN, in space group Cmcm, lies 1 meV per atom below the crystal, which counts as a tie, and its volume is about 4% smaller.", "The relaxed crystal is itself among the listed phases, one from the Materials Project, and the Materials Project or the COD lists a sample in its space group.", "A non-collinear magnetic order, of which none was calculated, is likely to be lower."]}, "run_times": {"relaxation_and_ground_state": ["r²SCAN single point, 9 runs (spin-polarised): from 5 s (5 atoms, 256 k-points) to 30 s (10 atoms, 432 k-points, light settings) on 4 vCPUs, summing to 2.7 min.", "r²SCAN single point (10 atoms, 9×9×9 k-mesh, spin-polarised): 11 s on 16 vCPUs (AMD EPYC).", "r²SCAN relaxation, 2 runs (5 atoms, 686 k-points, spin-polarised): 12 s (2 steps) and 48 s (12 steps) on 4 vCPUs (AMD EPYC).", "r²SCAN relaxation, 2 runs (10 atoms, spin-polarised): 24 s (7×7×7 k-mesh, 5 steps) and 83 s (294 k-points, 7 steps) on 16 vCPUs.", "r²SCAN single point with band energies (5 atoms, 1,372 k-points, bands at 322 k-points, spin-polarised): 9 s on 16 vCPUs (AMD EPYC).", "Together these used 49 vCPU-minutes."]}}